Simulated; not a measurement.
{"formula": "C24H18Cu2I2N4O3", "space_group": "C2", "property": "point defect", "of": {"defect": "C vacancy", "site_is_one_of": [["C", "4c", 0.0174, 0.4808, 0.7519], ["C", "4c", 0.0237, 0.394, 0.9051], ["C", "4c", 0.044, 0.3507, 0.6544], ["C", "4c", 0.0565, 0.176, 0.9636], ["C", "4c", 0.0774, 0.1353, 0.7117], ["C", "4c", 0.0835, 0.0491, 0.8665], ["C", "4c", 0.0976, 0.9514, 0.465], ["C", "4c", 0.1234, 0.621, 0.2609], ["C", "4c", 0.1338, 0.8024, 0.3951], ["C", "4c", 0.1564, 0.5032, 0.1873], ["C", "4c", 0.1776, 0.8554, 0.4497], ["C", "4c", 0.2086, 0.7339, 0.3674]]}, "method": {"name": "r²SCAN+rVV10 supercell at one k-point, searched from several starting structures in PBEsol, corrected for its size, and set against HSE06's band edges", "program": "VASP 6.6.1, with our DFT code for the band edges and the permittivity, and pydefect 0.10.1 for the correction"}, "notes": ["Only the nearest neighbours are listed, so longer bonds may be left out.", "The remaining notes are on the crystal's structure and ground state.", "r²SCAN binds monovalent Cu in halides too weakly against divalent Cu and the metal, by 0.3 to 0.5 eV for each Cu atom in our tests against measurement. So it makes the real CuCl, CuBr and CuI unstable, and halides with less Cu too stable.", "r²SCAN+rVV10 puts Cu's and Ag's filled d levels too high, so such a compound's gap is typically 0.6 to 1.1 eV too narrow, and can close."], "caution": "Some of these results are doubtful; see the notes after them.", "structure": {"cell": {"a": 31.136, "b": 4.059, "c": 8.848, "beta": 98.56}, "sites": [["N", "4c", 0.1059, 0, 0.6187], ["N", "4c", 0.1987, 0.5631, 0.237], ["H", "4c", 0.0077, 0.6583, 0.2894], ["H", "4c", 0.0391, 0.4168, 0.5349], ["H", "4c", 0.0604, 0.1053, 0.0832], ["H", "4c", 0.0897, 0.5744, 0.2151], ["H", "4c", 0.1089, 0.8744, 0.9093], ["H", "4c", 0.1327, 0.8896, 0.6755], ["H", "4c", 0.1492, 0.3613, 0.0828], ["H", "4c", 0.1878, 1.0008, 0.5515], ["H", "4c", 0.2428, 0.7831, 0.4039], ["Cu", "4c", 0.2442, 0.4677, 0.1034], ["C", "4c", 0.0174, 0.4808, 0.7519], ["C", "4c", 0.0237, 0.394, 0.9051], ["C", "4c", 0.044, 0.3507, 0.6544], ["C", "4c", 0.0565, 0.176, 0.9636], ["C", "4c", 0.0774, 0.1353, 0.7117], ["C", "4c", 0.0835, 0.0491, 0.8665], ["C", "4c", 0.0976, 0.9514, 0.465], ["C", "4c", 0.1234, 0.621, 0.2609], ["C", "4c", 0.1338, 0.8024, 0.3951], ["C", "4c", 0.1564, 0.5032, 0.1873], ["C", "4c", 0.1776, 0.8554, 0.4497], ["C", "4c", 0.2086, 0.7339, 0.3674], ["O", "2a", 0, 0.5618, 0], ["O", "4c", 0.0636, 0.0256, 0.3835], ["I", "4c", 0.2013, 0.484, 0.8271]], "relaxed_in": "r²SCAN+rVV10", "starting_structure": "a measured one from the Crystallography Open Database"}, "values": {"stable_charges": null, "transition_levels": null, "formation_energy_with_fermi_level_at_valence_band_top_eV": null, "formation_energy_with_fermi_level_in_mid_gap_eV": null}, "ground_state": {"method": "r²SCAN+rVV10", "program": "our DFT code", "energy_above_hull_meV_per_atom": 227, "magnetic_order": "none"}, "notes_on_the_results": {"notes": ["Charges from +2 to −2 were calculated, in a supercell of 159 atoms whose images lie 8.8 Å apart. There, at one mean-value k-point, away from Γ, VASP relaxed 13 defect structures with PBEsol, and then, with r²SCAN+rVV10, the best at each charge that the defect held. A relaxation stops, often at its first step in the second functional, once it is predicted to gain under 4 meV more in the first or 8 meV in the second, and that gain is counted. One that runs out of steps may have up to 50 meV left. The size correction (after Kumagai and Oba) uses a static permittivity of 3.8 to 5.5 by axis. Of the twelve sites that C has, only three were calculated.", "The band edges are HSE06's, by our DFT code, 2.4 eV apart. Aligned by the mean electrostatic potential, HSE06's valence-band top lies 0.61 eV below r²SCAN+rVV10's, and its conduction-band bottom 0.32 eV above r²SCAN+rVV10's, whose gap is 1.44 eV with the supercell's settings. These values leave out spin–orbit coupling, which narrows the ground state's gap by 0.04 eV. Unless it is said below, a deep level stays put while those edges move, so its depth changes by that edge's shift.", "The defect's levels aren't settled, since at a charge of +2 and +1 a run didn't finish or didn't settle.", "The study goes on without counting those runs of the defect, so none of the numbers below is settled. That leaves no calculated state at a charge of +2 and +1, though one there may be stable. It may lie far lower, so any formation energy below may be far too high, and any charge beyond those that were calculated is a guess. The states that are counted give no level in the gap.", "At a charge of 0, one H atom nearby moves 2.4 Å, into the empty site, and then has 1 C at 1.10 Å, while one other H atom moves 1.2 Å towards the site, and 3 atoms have between them formed 1 C–H bond of 1.10 Å and 1 C–C bond of 1.51 Å.", "Formation energy, not settled: 1.42 eV with the Fermi level in mid-gap (1.42 eV at the valence-band top and 1.42 eV at the conduction-band bottom), with a chemical potential, counted from the element at 0 K, of 0.00 eV for C, in equilibrium with elemental C, solid (NH₄)₂CO₃·H₂O from OQMD and solid H₂O from the Materials Project. By these energies the crystal can't form from H₂, I₂, N₂ and O₂ at 1000 K and 1 bar (−0.71 eV for H, −1.06 eV for I, −1.03 eV for N and −1.10 eV for O), so, of the growths that its competing phases allow, the one that needs the least of those gases is taken, whether or not it is the best. These energies put the crystal 227 meV per atom above its competing phases of other formulas, so it is taken as level with them, which narrows the chemical potentials' range or fixes them.", "At a charge of +2 and +1 at least one starting structure didn't settle, or rearranged the whole cell, and is left out. It didn't settle on every site, so a lower one may have been missed.", "The remaining notes are on the crystal's structure and ground state.", "Its volume ends 5% smaller than in the measured structure from which it began. The calculation leaves out thermal and zero-point expansion."], "on_the_method": {"known_error": "This sort of defect wasn't checked systematically, but donors' levels deeper than 0.1 eV were 0.4 eV from measured ones on average, and anion vacancies' 0.6 eV; formation energies were 0.5 eV off for Schottky and Frenkel pairs, nearly all in halides, and a like calculation of neutral oxygen vacancies was 0.8 eV off."}}, "run_times": {"this_property": ["Our DFT code, r²SCAN single point, 2 runs (53 atoms): 20 s (36 k-points) and 31 s (80 k-points) on 16 vCPUs (AMD EPYC).", "Our DFT code, r²SCAN single point with band energies, 2 runs (53 atoms, 36 k-points): 21 s (bands at 10 k-points) and 31 s (bands at 50 k-points) on 16 vCPUs (AMD EPYC).", "Our DFT code, HSE06 single point with band energies (53 atoms, 49 k-points, bands at 1 k-point): 9.3 min on 32 vCPUs (Intel Xeon).", "Our DFT code, r²SCAN single point with band energies (53 atoms, 49 k-points, bands at 4 k-points): 17 s on 16 vCPUs (AMD EPYC).", "Our DFT code, r²SCAN DFPT Γ-point phonons, permittivity and Born charges with their ground state (53 atoms, 48 k-points, further k-points of its own for the field's response): 9.4 min on 16 vCPUs (AMD EPYC).", "pydefect, finite-size charge corrections, 8 runs: 2 to 3 s each on 4 vCPUs, summing to 19 s.", "Its runs, timed or not, include those on the perfect crystal, and any on an element, but not those behind its hull of competing phases."]}}